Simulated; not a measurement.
{"formula": "SrGe2", "space_group": "P-3m1", "property": "the band gap in LAK, TASK, mTASK or HLE17, semilocal stand-ins for a hybrid", "method": {"name": "a meta-GGA made for gaps, starting from the crystal as relaxed in r²SCAN", "program": "VASP 6.6.1", "settings": {"functional": "mTASK"}, "run_in": "mTASK", "in_general": "Each meta-GGA is self-consistent on the ground state's structure and magnetic order, without spin–orbit coupling. In our tests against measured gaps, mean errors for s–p semiconductors and wide-gap insulators were: TASK +0.1 and −0.5 eV, mTASK +0.4 and +0.5, LAK −0.2 and −2.4, HLE17 −0.3 and −1.7, and r²SCAN −0.6 and −2.5. All were low for oxides with empty d shells, and TASK averaged −0.7 in oxides and fluorides. VASP gives the levels, and our own scripts find the band edges. Any check in GPAW calls Libxc through a wrapper of our own for LAK and HLE17, and makes some of its PAW files afresh."}, "structure": {"cell": {"a": 4.124, "c": 5.166}, "sites": [["Sr", "1a", 0, 0, 0], ["Ge", "2d", "1/3", "2/3", 0.4046]], "relaxed_in": "r²SCAN", "starting_structure": "a measured one from the Crystallography Open Database"}, "values": {"band_gap_in_mTASK_in_eV": 0, "excess_of_the_least_direct_gap_over_the_band_gap_in_mTASK_in_eV": null}, "notes_on_the_results": {"notes": ["Band gap in mTASK, by VASP, on the structure that r²SCAN gave: none, as the valence and conduction bands overlap, by at least 0.13 eV. The valence bands' top is at a point near k = (0.07, 0.01, 0.43), and the conduction bands' bottom at Γ. The bands cross or nearly do, for instance at a point near k = (0.07, 0.01, 0.43). Here k is in the reciprocal axes of the conventional cell.", "Band gap in r²SCAN itself, by our DFT code in the ground state: none, as the valence and conduction bands overlap, by at least 0.37 eV. The valence bands' top is at a point near k = (0.05, 0.05, 0.5), and the conduction bands' bottom at M. The bands cross or nearly do, for instance at a point near k = (0.05, 0.05, 0.5)."]}, "run_times": {"this_calculation": ["VASP, mTASK ground state and band-edge search (3 atoms, 288 k-points): 3.8 min on 16 vCPUs (AMD EPYC)."]}}